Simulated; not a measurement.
{"material": "amorphous Si₀.₉Mg₀.₁O₁.₉ on Si", "family": "amorphous insulators on silicon, germanium and other cubic channels", "design": {"channel": "Si", "host": "Si", "guest": "Mg", "share": 0.1, "nitrogen": 0}, "what": "one periodic stack of amorphous Si₀.₉Mg₀.₁O₁.₉ and Si(001), with two interfaces", "formula": "Mg4O100Si128", "method": "A stack is periodic, with two abrupt interfaces on Si(001), and has no native oxide, interlayer, hydrogen or fixed charge. The insulator has just enough extra anions to take the electrons of the faces' cut bonds. The insulator was melted and quenched between the faces by the learned potential PET-MAD, with every mass set to 25 u, under restraints that keep the channel whole, its back bonds free of anions, the anions apart and the film unpolarised. Then r²SCAN relaxed it for up to about eight steps at one k-point, with the channel's inner planes held, and lined up the two sides by the potentials at their atoms. The insulator's edges are medians over 6 cells of the glass alone, which PET-MAD quenched and r²SCAN relaxed. They are from PBE0 with 1/ε∞ of exact exchange, in one snapshot of PET-MAD's zero-point and 300 K vibrations. The channel's edges are HSE06's at r²SCAN's lattice, with the valence edge raised as spin–orbit coupling raises r²SCAN's. The code is our DFT code, but for the channel's lattice and spin–orbit shift and the glass's ε∞, which are VASP's.", "check_against_measurements": {"summary": "This method failed its check, against internal photoemission from one group on 12 channels and photoemission from seven groups on silicon. Between channels, a change in the insulator's conduction edge over the channel's valence edge was 0.68 eV off (root mean square), where 0.5 was allowed and predicting no change gives 0.70. A change of insulator was 0.69 eV off for electrons, against 0.64, and 0.87 for holes, against 0.92. Without silica, both were about twice as far off as predicting no change. Against internal photoemission, the conduction edges of insulators other than silica lay 0.5 eV too low on silicon, on average, and 0.5 eV too high on germanium. Barriers for holes were 0.7 eV too high on average, and Al₂O₃'s and HfO₂'s on silicon 0.9 to 2.3 eV too high. Nine of the alloy channels weren't compared, SiGe among them. The channel's gap, which the barrier for electrons subtracts, is unchecked, as are the density, the permittivity and the bonds.", "properties": {}}, "caveats": ["The potential feels no long-range field, and it sets where the ions near the interface end up, and so the interface's dipole. Melting eight pairs again in r²SCAN moved their mean barriers by up to 0.7 eV, and the standard errors leave that out.", "A stack has a gap if r²SCAN gives it over 0.3 eV at its one k-point. The others are averaged in, and the mean is unsound if they are the majority.", "By our own rule, a cell is partly crystallised if its cations' strongest Bragg peak is over half a perfect crystal's. Glassy ones have 0.15 to 0.4 of it, and some lie between.", "The hybrid's gaps of these glasses can miss those of real films by about 2 eV either way. Silica's is 9.9 eV against a measured 8.9 (Afanas'ev and Stesmans, 2000)."], "against_photoemission": "This very pair wasn't compared. In the check's SiO₂ on Si, the insulator's conduction edge over the channel's valence edge is 0.11 eV below the median of 3 series of measurements (whose values span 0.2 eV), and the barrier for holes is 1.13 eV above the median of 5 series of measurements (whose values span 0.5 eV). This design may miss by another amount.", "this_stack": {"electron_barrier_ev": 3.424, "hole_barrier_ev": 4.329, "r2scan_gap_at_one_k_point_ev": 1.188}, "mean_of_all_stacks": {"electron_barrier_ev": 2.209, "hole_barrier_ev": 5.541, "percent_with_a_gap": 90.0}, "partly_crystallised": false, "strongest_bragg_peak_of_the_cations": 0.163, "mean_atom_of_the_channel_faces": {"bonds_to_insulator_anions": 2.0, "bonds_to_insulator_cations": 0.0, "bonds_along_the_face": 0.0, "share_with_under_four_bonds": 0.0}, "largest_force_left_ev_angstrom": 0.094, "quench_ps": 13.8, "structure_from_learned_potential": {"lattice_angstrom": [[10.88, 0.0, 0.0], [0.0, 10.88, 0.0], [0.0, 0.0, 32.064]], "sites_fractional": [["Si", 0.9866, 0.9688, 0.438], ["Si", 0.2805, 0.2852, 0.4216], ["Si", 0.0207, 0.5287, 0.4163], ["Si", 0.2342, 0.7188, 0.425], ["Si", 0.5151, 0.0301, 0.4297], ["Si", 0.7266, 0.2279, 0.4221], ["Si", 0.4975, 0.4759, 0.4266], ["Si", 0.77, 0.7784, 0.4212], ["Si", 0.1326, 0.3816, 0.3792], ["Si", 0.3778, 0.1297, 0.3832], ["Si", 0.1286, 0.8758, 0.3881], ["Si", 0.3852, 0.6214, 0.3842], ["Si", 0.6272, 0.3715, 0.3799], ["Si", 0.8857, 0.1191, 0.3887], ["Si", 0.6218, 0.8869, 0.384], ["Si", 0.8758, 0.6369, 0.3782], ["Si", 0.0013, 0.248, 0.3417], ["Si", 0.2497, 0.001, 0.3424], ["Si", 0.0066, 0.7595, 0.3392], ["Si", 0.2577, 0.5056, 0.3383], ["Si", 0.4996, 0.2494, 0.3383], ["Si", 0.7547, 0.0048, 0.3413], ["Si", 0.5027, 0.7536, 0.3413], ["Si", 0.7515, 0.5021, 0.3392], ["Si", 0.125, 0.125, 0.2969], ["Si", 0.375, 0.375, 0.2969], ["Si", 0.125, 0.625, 0.2969], ["Si", 0.375, 0.875, 0.2969], ["Si", 0.625, 0.125, 0.2969], ["Si", 0.875, 0.375, 0.2969], ["Si", 0.625, 0.625, 0.2969], ["Si", 0.875, 0.875, 0.2969], ["Si", 0.0, 0.0, 0.2545], ["Si", 0.25, 0.25, 0.2545], ["Si", 0.0, 0.5, 0.2545], ["Si", 0.25, 0.75, 0.2545], ["Si", 0.5, 0.0, 0.2545], ["Si", 0.75, 0.25, 0.2545], ["Si", 0.5, 0.5, 0.2545], ["Si", 0.75, 0.75, 0.2545], ["Si", 0.125, 0.375, 0.2121], ["Si", 0.375, 0.125, 0.2121], ["Si", 0.125, 0.875, 0.2121], ["Si", 0.375, 0.625, 0.2121], ["Si", 0.625, 0.375, 0.2121], ["Si", 0.875, 0.125, 0.2121], ["Si", 0.625, 0.875, 0.2121], ["Si", 0.875, 0.625, 0.2121], ["Si", 0.0, 0.25, 0.1697], ["Si", 0.25, 0.0, 0.1697], ["Si", 0.0, 0.75, 0.1697], ["Si", 0.25, 0.5, 0.1697], ["Si", 0.5, 0.25, 0.1697], ["Si", 0.75, 0.0, 0.1697], ["Si", 0.5, 0.75, 0.1697], ["Si", 0.75, 0.5, 0.1697], ["Si", 0.125, 0.125, 0.1272], ["Si", 0.375, 0.375, 0.1272], ["Si", 0.125, 0.625, 0.1272], ["Si", 0.375, 0.875, 0.1272], ["Si", 0.625, 0.125, 0.1272], ["Si", 0.875, 0.375, 0.1272], ["Si", 0.625, 0.625, 0.1272], ["Si", 0.875, 0.875, 0.1272], ["Si", 0.0061, 0.9919, 0.0831], ["Si", 0.2481, 0.2496, 0.0845], ["Si", 0.0054, 0.4977, 0.0828], ["Si", 0.2559, 0.7435, 0.0858], ["Si", 0.5034, 0.9951, 0.0864], ["Si", 0.7572, 0.24, 0.0855], ["Si", 0.5066, 0.4947, 0.0852], ["Si", 0.7478, 0.7488, 0.0851], ["Si", 0.1413, 0.3768, 0.0373], ["Si", 0.3634, 0.1069, 0.0466], ["Si", 0.1244, 0.8505, 0.042], ["Si", 0.3936, 0.6325, 0.0439], ["Si", 0.6166, 0.3489, 0.045], ["Si", 0.8853, 0.1202, 0.0404], ["Si", 0.629, 0.8757, 0.0422], ["Si", 0.8605, 0.6153, 0.0435], ["Si", 0.9764, 0.2792, 0.0], ["Si", 0.2567, 0.9713, 0.0019], ["Si", 0.0003, 0.7137, 0.0007], ["Si", 0.3158, 0.4829, 0.0011], ["Si", 0.5114, 0.1914, 0.0043], ["Si", 0.7415, 0.0095, 0.9996], ["Si", 0.4816, 0.7856, 0.9983], ["Si", 0.7499, 0.4648, 0.0053], ["O", 0.1749, 0.9884, 0.7291], ["Si", 0.2436, 0.4785, 0.5481], ["Si", 0.1074, 0.3424, 0.6926], ["Si", 0.625, 0.6384, 0.4937], ["O", 0.1572, 0.6869, 0.9089], ["O", 0.7586, 0.6784, 0.6113], ["O", 0.4301, 0.1572, 0.8726], ["Si", 0.4807, 0.3649, 0.735], ["Si", 0.8839, 0.3669, 0.4831], ["O", 0.2043, 0.7539, 0.8365], ["O", 0.322, 0.8237, 0.7732], ["O", 0.8657, 0.1461, 0.635], ["O", 0.2955, 0.7583, 0.4692], ["O", 0.1237, 0.6215, 0.4366], ["Si", 0.541, 0.4505, 0.944], ["Si", 0.6971, 0.8371, 0.7114], ["Si", 0.4176, 0.2556, 0.5681], ["O", 0.9878, 0.9901, 0.913], ["O", 0.6331, 0.1105, 0.9924], ["Mg", 0.2682, 0.1915, 0.8424], ["O", 0.0789, 0.195, 0.6941], ["O", 0.3524, 0.3781, 0.5502], ["Si", 0.8887, 0.4286, 0.8457], ["O", 0.968, 0.8067, 0.6193], ["O", 0.1121, 0.9259, 0.5659], ["O", 0.1117, 0.431, 0.9152], ["O", 0.2136, 0.2275, 0.4621], ["O", 0.541, 0.9506, 0.833], ["Si", 0.673, 0.3183, 0.5905], ["Si", 0.2677, 0.6953, 0.7956], ["O", 0.8657, 0.3778, 0.9919], ["Si", 0.7831, 0.6824, 0.8667], ["O", 0.6209, 0.937, 0.7362], ["Si", 0.6233, 0.5816, 0.7125], ["O", 0.6176, 0.0914, 0.9007], ["Si", 0.3825, 0.4404, 0.8143], ["Si", 0.1307, 0.0307, 0.9162], ["O", 0.694, 0.5364, 0.671], ["O", 0.5005, 0.5007, 0.7169], ["O", 0.1534, 0.4098, 0.5142], ["O", 0.4097, 0.037, 0.7542], ["O", 0.7595, 0.9029, 0.5885], ["O", 0.9366, 0.0799, 0.5577], ["O", 0.6729, 0.2963, 0.6396], ["Si", 0.8141, 0.6635, 0.7683], ["O", 0.0022, 0.4652, 0.8147], ["O", 0.0473, 0.5931, 0.974], ["Si", 0.8101, 0.5351, 0.5592], ["O", 0.9378, 0.4714, 0.4531], ["O", 0.5779, 0.9837, 0.5462], ["O", 0.3724, 0.5933, 0.8089], ["Si", 0.6183, 0.9533, 0.5946], ["O", 0.9856, 0.2612, 0.4891], ["Si", 0.0347, 0.4352, 0.6072], ["Mg", 0.5618, 0.105, 0.7278], ["O", 0.625, 0.1288, 0.4388], ["O", 0.3684, 0.8798, 0.9859], ["Si", 0.5151, 0.6938, 0.9072], ["O", 0.4431, 0.4172, 0.9819], ["O", 0.3917, 0.76, 0.8901], ["Mg", 0.5013, 0.895, 0.7782], ["O", 0.5719, 0.3277, 0.9177], ["O", 0.8466, 0.4372, 0.5244], ["O", 0.0126, 0.2957, 0.5902], ["Si", 0.2452, 0.7828, 0.8832], ["O", 0.3891, 0.1266, 0.5441], ["O", 0.7872, 0.2554, 0.5682], ["O", 0.697, 0.4732, 0.5898], ["O", 0.0316, 0.4222, 0.6578], ["O", 0.8038, 0.6989, 0.8172], ["O", 0.1839, 0.0401, 0.9636], ["Si", 0.1299, 0.2659, 0.5016], ["O", 0.7649, 0.3015, 0.4642], ["O", 0.2139, 0.9254, 0.8945], ["O", 0.5076, 0.6101, 0.6197], ["O", 0.5932, 0.726, 0.7063], ["O", 0.293, 0.109, 0.6717], ["O", 0.1657, 0.6129, 0.7716], ["Si", 0.8206, 0.8139, 0.6226], ["O", 0.3918, 0.2529, 0.6176], ["O", 0.9422, 0.3175, 0.8752], ["O", 0.6682, 0.504, 0.9641], ["O", 0.1496, 0.1522, 0.5334], ["Si", 0.5588, 0.0795, 0.8528], ["O", 0.0342, 0.9904, 0.4862], ["O", 0.8435, 0.545, 0.8751], ["O", 0.1678, 0.4849, 0.5915], ["Si", 0.051, 0.5173, 0.7695], ["O", 0.2211, 0.7866, 0.6227], ["O", 0.6025, 0.3102, 0.7589], ["O", 0.3694, 0.3753, 0.7677], ["Si", 0.8911, 0.8864, 0.9295], ["O", 0.0974, 0.9865, 0.6487], ["Si", 0.9059, 0.1904, 0.589], ["Si", 0.5133, 0.191, 0.915], ["Si", 0.2755, 0.9866, 0.7671], ["Si", 0.1427, 0.5638, 0.9362], ["O", 0.3864, 0.3804, 0.4396], ["Si", 0.0599, 0.031, 0.5353], ["Si", 0.359, 0.7369, 0.5141], ["O", 0.4396, 0.1789, 0.9584], ["O", 0.6265, 0.1829, 0.8243], ["Si", 0.1555, 0.0659, 0.6861], ["O", 0.8745, 0.869, 0.4416], ["O", 0.2917, 0.6183, 0.5368], ["O", 0.2519, 0.3509, 0.6783], ["O", 0.2731, 0.5488, 0.9584], ["O", 0.8522, 0.7908, 0.8932], ["O", 0.01, 0.2382, 0.9525], ["O", 0.6383, 0.6985, 0.8789], ["Si", 0.106, 0.8717, 0.6147], ["O", 0.6331, 0.0791, 0.6217], ["O", 0.5284, 0.4148, 0.8274], ["Si", 0.3478, 0.2439, 0.6649], ["O", 0.5599, 0.2887, 0.5613], ["O", 0.2296, 0.0502, 0.8086], ["O", 0.2868, 0.3701, 0.8427], ["O", 0.5436, 0.7467, 0.954], ["O", 0.1416, 0.1728, 0.8934], ["O", 0.6944, 0.7188, 0.4594], ["O", 0.7116, 0.1363, 0.7004], ["O", 0.5041, 0.7055, 0.5114], ["Si", 0.6475, 0.5862, 0.6259], ["Si", 0.7237, 0.1568, 0.6528], ["O", 0.7258, 0.628, 0.5313], ["O", 0.9318, 0.5315, 0.5887], ["O", 0.9591, 0.8124, 0.9661], ["O", 0.7704, 0.3777, 0.82], ["O", 0.4609, 0.2595, 0.699], ["O", 0.7798, 0.955, 0.9539], ["O", 0.4546, 0.9976, 0.4749], ["O", 0.0832, 0.4055, 0.7379], ["O", 0.7023, 0.5702, 0.7553], ["Mg", 0.394, 0.7527, 0.6191], ["Si", 0.0521, 0.295, 0.9081], ["O", 0.5219, 0.8678, 0.6166], ["Si", 0.6345, 0.3251, 0.809], ["O", 0.4844, 0.5491, 0.9125], ["O", 0.7682, 0.8584, 0.6678], ["O", 0.3589, 0.8725, 0.5368], ["Si", 0.4439, 0.9962, 0.526], ["O", 0.8043, 0.7884, 0.7426], ["O", 0.5724, 0.5166, 0.4693], ["O", 0.9375, 0.5974, 0.753]]}, "structure_after_r2scan": {"lattice_angstrom": [[10.88, 0.0, 0.0], [0.0, 10.88, 0.0], [0.0, 0.0, 32.064]], "sites_fractional": [["Si", 0.9837, 0.9702, 0.4352], ["Si", 0.2818, 0.2879, 0.4199], ["Si", 0.0168, 0.5335, 0.4156], ["Si", 0.2336, 0.7177, 0.4232], ["Si", 0.5127, 0.0319, 0.4276], ["Si", 0.7234, 0.228, 0.4209], ["Si", 0.4977, 0.4779, 0.4232], ["Si", 0.7664, 0.7823, 0.4201], ["Si", 0.1283, 0.3828, 0.38], ["Si", 0.3761, 0.1314, 0.3819], ["Si", 0.1287, 0.8769, 0.3876], ["Si", 0.3839, 0.6225, 0.3824], ["Si", 0.6279, 0.372, 0.3783], ["Si", 0.884, 0.1204, 0.3884], ["Si", 0.6197, 0.8894, 0.3827], ["Si", 0.873, 0.6403, 0.3775], ["Si", 0.0007, 0.2482, 0.3414], ["Si", 0.2493, 0.0009, 0.3414], ["Si", 0.0066, 0.7602, 0.3387], ["Si", 0.2556, 0.5039, 0.3381], ["Si", 0.4999, 0.2498, 0.3374], ["Si", 0.7546, 0.0058, 0.3405], ["Si", 0.503, 0.7541, 0.3402], ["Si", 0.7525, 0.5029, 0.3385], ["Si", 0.125, 0.125, 0.2969], ["Si", 0.375, 0.375, 0.2969], ["Si", 0.125, 0.625, 0.2969], ["Si", 0.375, 0.875, 0.2969], ["Si", 0.625, 0.125, 0.2969], ["Si", 0.875, 0.375, 0.2969], ["Si", 0.625, 0.625, 0.2969], ["Si", 0.875, 0.875, 0.2969], ["Si", 0.0, 0.0, 0.2545], ["Si", 0.25, 0.25, 0.2545], ["Si", 0.0, 0.5, 0.2545], ["Si", 0.25, 0.75, 0.2545], ["Si", 0.5, 0.0, 0.2545], ["Si", 0.75, 0.25, 0.2545], ["Si", 0.5, 0.5, 0.2545], ["Si", 0.75, 0.75, 0.2545], ["Si", 0.125, 0.375, 0.2121], ["Si", 0.375, 0.125, 0.2121], ["Si", 0.125, 0.875, 0.2121], ["Si", 0.375, 0.625, 0.2121], ["Si", 0.625, 0.375, 0.2121], ["Si", 0.875, 0.125, 0.2121], ["Si", 0.625, 0.875, 0.2121], ["Si", 0.875, 0.625, 0.2121], ["Si", 0.0, 0.25, 0.1697], ["Si", 0.25, 0.0, 0.1697], ["Si", 0.0, 0.75, 0.1697], ["Si", 0.25, 0.5, 0.1697], ["Si", 0.5, 0.25, 0.1697], ["Si", 0.75, 0.0, 0.1697], ["Si", 0.5, 0.75, 0.1697], ["Si", 0.75, 0.5, 0.1697], ["Si", 0.125, 0.125, 0.1272], ["Si", 0.375, 0.375, 0.1272], ["Si", 0.125, 0.625, 0.1272], ["Si", 0.375, 0.875, 0.1272], ["Si", 0.625, 0.125, 0.1272], ["Si", 0.875, 0.375, 0.1272], ["Si", 0.625, 0.625, 0.1272], ["Si", 0.875, 0.875, 0.1272], ["Si", 0.0043, 0.9927, 0.0828], ["Si", 0.2465, 0.251, 0.0842], ["Si", 0.0034, 0.4994, 0.0826], ["Si", 0.2535, 0.7457, 0.0854], ["Si", 0.5007, 0.997, 0.0859], ["Si", 0.7546, 0.2416, 0.0851], ["Si", 0.5056, 0.4957, 0.0854], ["Si", 0.7459, 0.7508, 0.0849], ["Si", 0.138, 0.3788, 0.0366], ["Si", 0.3599, 0.1083, 0.0456], ["Si", 0.1194, 0.8501, 0.0409], ["Si", 0.392, 0.6331, 0.0441], ["Si", 0.6115, 0.3492, 0.0445], ["Si", 0.8827, 0.1212, 0.0397], ["Si", 0.6258, 0.8773, 0.0412], ["Si", 0.8554, 0.6147, 0.0433], ["Si", 0.9717, 0.2823, 0.9996], ["Si", 0.2531, 0.9707, 0.0015], ["Si", 0.992, 0.7131, 0.9997], ["Si", 0.3102, 0.4877, 0.0007], ["Si", 0.5068, 0.1932, 0.0029], ["Si", 0.7365, 0.0141, 0.9986], ["Si", 0.4772, 0.7862, 0.9979], ["Si", 0.7443, 0.4644, 0.0048], ["O", 0.162, 0.9906, 0.7271], ["Si", 0.2322, 0.4772, 0.5447], ["Si", 0.0972, 0.3466, 0.691], ["Si", 0.6242, 0.6391, 0.4911], ["O", 0.1502, 0.6894, 0.9076], ["O", 0.7486, 0.6871, 0.6093], ["O", 0.4233, 0.1606, 0.8705], ["Si", 0.4756, 0.3709, 0.7316], ["Si", 0.8833, 0.3682, 0.4793], ["O", 0.1983, 0.7564, 0.8352], ["O", 0.3094, 0.8262, 0.7707], ["O", 0.8515, 0.1459, 0.6316], ["O", 0.3017, 0.7532, 0.4667], ["O", 0.1224, 0.6227, 0.4362], ["Si", 0.5342, 0.4514, 0.9433], ["Si", 0.6888, 0.8408, 0.7081], ["Si", 0.4038, 0.2527, 0.5659], ["O", 0.9832, 0.99, 0.9127], ["O", 0.632, 0.1182, 0.9902], ["Mg", 0.2595, 0.1926, 0.8409], ["O", 0.0684, 0.1992, 0.6927], ["O", 0.3319, 0.3678, 0.5459], ["Si", 0.8806, 0.4323, 0.8449], ["O", 0.9613, 0.812, 0.616], ["O", 0.1052, 0.9356, 0.5637], ["O", 0.1129, 0.4322, 0.9147], ["O", 0.2237, 0.2284, 0.4619], ["O", 0.5324, 0.9556, 0.8297], ["Si", 0.6596, 0.3214, 0.5877], ["Si", 0.2572, 0.698, 0.7939], ["O", 0.8601, 0.3791, 0.9901], ["Si", 0.7737, 0.6875, 0.8653], ["O", 0.6059, 0.9374, 0.732], ["Si", 0.6168, 0.5842, 0.708], ["O", 0.6143, 0.0972, 0.8966], ["Si", 0.3741, 0.4433, 0.8112], ["Si", 0.1255, 0.0322, 0.9156], ["O", 0.6893, 0.5363, 0.6671], ["O", 0.4924, 0.5049, 0.7115], ["O", 0.1408, 0.4165, 0.5095], ["O", 0.3967, 0.0387, 0.7514], ["O", 0.7531, 0.9109, 0.5868], ["O", 0.9263, 0.0862, 0.5531], ["O", 0.6614, 0.2997, 0.6367], ["Si", 0.8014, 0.6687, 0.7664], ["O", 0.9917, 0.4676, 0.813], ["O", 0.0372, 0.5937, 0.9719], ["Si", 0.8099, 0.5277, 0.5552], ["O", 0.925, 0.4838, 0.4518], ["O", 0.5727, 0.9841, 0.5432], ["O", 0.3629, 0.5957, 0.8055], ["Si", 0.6102, 0.9562, 0.5919], ["O", 0.9888, 0.2642, 0.4783], ["Si", 0.0244, 0.4364, 0.6054], ["Mg", 0.5446, 0.1035, 0.7229], ["O", 0.6226, 0.1293, 0.4382], ["O", 0.3635, 0.879, 0.9847], ["Si", 0.5076, 0.6952, 0.9067], ["O", 0.4332, 0.417, 0.9801], ["O", 0.3848, 0.7608, 0.8888], ["Mg", 0.4898, 0.8982, 0.7756], ["O", 0.5648, 0.3301, 0.916], ["O", 0.8592, 0.425, 0.5242], ["O", 0.9957, 0.2985, 0.5884], ["Si", 0.2385, 0.785, 0.8822], ["O", 0.3806, 0.1213, 0.543], ["O", 0.7692, 0.2521, 0.565], ["O", 0.6919, 0.4752, 0.5858], ["O", 0.0224, 0.4252, 0.6558], ["O", 0.7899, 0.7029, 0.8153], ["O", 0.1807, 0.0398, 0.9627], ["Si", 0.1273, 0.2704, 0.4971], ["O", 0.7604, 0.3048, 0.4627], ["O", 0.2084, 0.9282, 0.8929], ["O", 0.5016, 0.6097, 0.6164], ["O", 0.5889, 0.7281, 0.7001], ["O", 0.2824, 0.1129, 0.6708], ["O", 0.1525, 0.6181, 0.7704], ["Si", 0.814, 0.82, 0.6203], ["O", 0.3768, 0.2544, 0.6154], ["O", 0.9375, 0.3244, 0.8751], ["O", 0.6615, 0.5038, 0.9636], ["O", 0.1385, 0.1622, 0.5314], ["Si", 0.5511, 0.0845, 0.8496], ["O", 0.033, 0.995, 0.4833], ["O", 0.8355, 0.5508, 0.8734], ["O", 0.157, 0.4827, 0.5883], ["Si", 0.0388, 0.5216, 0.768], ["O", 0.2147, 0.7937, 0.6198], ["O", 0.5992, 0.3235, 0.7556], ["O", 0.364, 0.3803, 0.7641], ["Si", 0.8833, 0.8888, 0.9287], ["O", 0.0879, 0.9923, 0.6463], ["Si", 0.8908, 0.1918, 0.5857], ["Si", 0.5086, 0.1928, 0.9129], ["Si", 0.2632, 0.9881, 0.765], ["Si", 0.1374, 0.5669, 0.9356], ["O", 0.3875, 0.3834, 0.4374], ["Si", 0.0525, 0.0383, 0.5324], ["Si", 0.3588, 0.7317, 0.5124], ["O", 0.4366, 0.1766, 0.9565], ["O", 0.6129, 0.1874, 0.8193], ["Si", 0.1443, 0.0697, 0.6844], ["O", 0.873, 0.8694, 0.4407], ["O", 0.2864, 0.6149, 0.5344], ["O", 0.2416, 0.3549, 0.6767], ["O", 0.2664, 0.5607, 0.9593], ["O", 0.8433, 0.7965, 0.8913], ["O", 0.0066, 0.2412, 0.9519], ["O", 0.6293, 0.702, 0.8775], ["Si", 0.0987, 0.8782, 0.6121], ["O", 0.6178, 0.083, 0.6189], ["O", 0.5195, 0.4194, 0.8248], ["Si", 0.3367, 0.2476, 0.6632], ["O", 0.5435, 0.2967, 0.5595], ["O", 0.2192, 0.0522, 0.8067], ["O", 0.2777, 0.3712, 0.8387], ["O", 0.5381, 0.748, 0.9532], ["O", 0.135, 0.1743, 0.8925], ["O", 0.6831, 0.7317, 0.4582], ["O", 0.6969, 0.1393, 0.6975], ["O", 0.5036, 0.6963, 0.5127], ["Si", 0.6426, 0.5898, 0.6223], ["Si", 0.7104, 0.1594, 0.6499], ["O", 0.7331, 0.6207, 0.5257], ["O", 0.9235, 0.5366, 0.5879], ["O", 0.9467, 0.8108, 0.9653], ["O", 0.762, 0.3797, 0.8195], ["O", 0.4521, 0.263, 0.6965], ["O", 0.7729, 0.9602, 0.9525], ["O", 0.449, 0.9969, 0.4724], ["O", 0.0723, 0.4117, 0.7358], ["O", 0.6901, 0.5765, 0.7521], ["Mg", 0.3879, 0.7535, 0.6178], ["Si", 0.048, 0.2983, 0.9077], ["O", 0.5156, 0.8685, 0.6137], ["Si", 0.6264, 0.331, 0.8062], ["O", 0.4779, 0.5505, 0.9118], ["O", 0.7652, 0.8664, 0.6658], ["O", 0.3561, 0.8683, 0.5342], ["Si", 0.438, 0.9936, 0.5234], ["O", 0.7923, 0.794, 0.7409], ["O", 0.575, 0.5196, 0.4652], ["O", 0.9249, 0.6017, 0.7517]]}, "definitions": "The barrier for holes is the channel's valence edge less the insulator's, and that for electrons is the insulator's conduction edge less the channel's. By our own rule, the glass's valence edge passes over one filled level for every 20 anions, which in oxides usually puts it 0.2 to 0.7 eV under the highest, and with nitrogen can put it further. Its conduction edge passes over up to as many empty levels that are spread over fewer than ten atoms.", "run_times": ["r²SCAN and HSE06 on the channel's crystal in our DFT code (8 atoms): 26 s on 16 vCPUs (Intel Xeon).", "melt, quench and vibrations of the glass with PET-MAD, 6 runs (116 atoms): 1,085 to 1,237 s each on 4 vCPUs (Intel Xeon).", "r²SCAN relaxation of the glass in our DFT code, 6 runs (116 atoms): 180 to 485 s each on 16 vCPUs (AMD EPYC, Intel Xeon).", "levels of the glass in our DFT code, once with HSE06 and twice with dielectric-dependent PBE0, 6 runs (116 atoms): 208 to 313 s each on 16 vCPUs (AMD EPYC).", "melt and quench of the insulator on the channel with PET-MAD, 10 runs (232 atoms): 788 to 1,539 s each on 16 vCPUs (AMD EPYC).", "r²SCAN relaxation of the stack in our DFT code, 10 runs (232 atoms): 114 to 284 s each on 16 vCPUs (AMD EPYC, Intel Xeon)."]}